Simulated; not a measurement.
{"formula": "Zn2(TeO3)F2", "space_group": "Pnma", "property": "relaxed structure and formation energy", "method": {"name": "r²SCAN", "program": "dft", "known_error": "On oxides and halides in our tests, it missed measured formation enthalpies by 0.07 eV per atom and volumes by 1% on average. Its competing phases and elements may have used any of our builds. Put on one zero, their energies agreed within 0.13 meV per atom in nine of ten, but about one magnetic run in fifty ended in another state."}, "notes": ["A learned potential took the relaxation's first steps, and DFT finished it. No distortion of lower symmetry was looked for, except any that an order of spins or orbitals brings, so the crystal may be unstable against one.", "The values with spin–orbit coupling rest on a further run, with no atom moved. All the others leave it out.", "The hull is built from a list of measured and predicted phases of these elements, in the same method. Most of those were relaxed by a learned potential and then loosely by DFT, which in a few left the potential's cell as it was.", "A label such as O1 counts that element's sites, in the structure's order.", "Our list of phases has no other structure of this formula, so none was compared.", "The gap in r²SCAN is typically 20 to 30% too narrow, by our tests."], "values": {"formation_energy_eV_per_atom": -1.823, "energy_above_hull_meV_per_atom": 0, "cohesive_energy_eV_per_atom": 3.76, "band_gap_eV": 4.35, "gap_is_direct": false, "least_direct_gap_eV": 4.37, "density_g_per_cm3": 5.76, "volume_Å3_per_atom": 12.42, "magnetic_order": "none", "formation_energy_with_spin_orbit_eV_per_atom": -1.816, "band_gap_with_spin_orbit_eV": 4.31, "least_direct_gap_with_spin_orbit_eV": 4.32, "dimensions_of_bonding": 3, "is_polar": false, "nearest_neighbours_Å": {"Te–O": 1.87, "Zn–O": 2.01, "Zn–F": 2.1}, "neighbours": {"Zn": "3 O (1 at 2.01, 1 at 2.05 and 1 at 2.08 Å) and 3 F (1 at 2.10, 1 at 2.12 and 1 at 2.14 Å) [ZnO₃F₃ octahedron, angles 78 to 103°]", "Te": "3 O (2 at 1.87 and 1 at 1.92 Å) [TeO₃ trigonal pyramid]", "O1": "1 Te at 1.92 Å and 2 Zn at 2.05 Å", "O2": "1 Te at 1.87 Å and 2 Zn at 2.01 and 2.08 Å", "F": "3 Zn (1 at 2.10, 1 at 2.12 and 1 at 2.14 Å)"}, "shortest_distances_of_other_pairs_Å": {"Zn–Zn": 3.16}, "lowest_mixture_of_other_formulas": [{"formula": "Zn2Te3O8", "space_group": "C2/c", "share_of_atoms": 0.542, "formation_energy_eV_per_atom": -1.279, "structure_is_from": "the Materials Project"}, {"formula": "ZnF2", "space_group": "P4_2/mnm", "share_of_atoms": 0.375, "formation_energy_eV_per_atom": -2.591, "structure_is_from": "the Materials Project"}, {"formula": "ZnO", "space_group": "P6_3mc", "share_of_atoms": 0.083, "formation_energy_eV_per_atom": -1.636, "structure_is_from": "the Materials Project"}], "energy_above_that_mixture_meV_per_atom": -22}, "structure": {"cell": {"a": 7.452, "b": 10.166, "c": 5.246}, "sites": [["Zn", "8d", 0.0835, 0.0694, 0.2415], ["Te", "4c", 0.3003, 0.25, 0.6851], ["O", "4c", 0.1489, 0.25, 0.3896], ["O", "8d", 0.0413, 0.6166, 0.086], ["F", "8d", 0.162, 0.5421, 0.5701]], "relaxed_in": "r²SCAN", "before_relaxation": {"source": "a guess, made by putting other elements into another crystal's structure, and relaxing or resizing it with learned potentials", "space_group": "Pnma", "cell": {"a": 7.44, "b": 10.141, "c": 5.265}, "sites": [["Zn", "8d", 0.0827, 0.0693, 0.2416], ["Te", "4c", 0.3004, 0.25, 0.6868], ["O", "4c", 0.1496, 0.25, 0.3883], ["O", "8d", 0.0393, 0.616, 0.087], ["F", "8d", 0.1625, 0.5413, 0.5688]]}}, "notes_on_the_results": {"notes": ["Through its 3 O and 3 F, Zn shares edges with 2 Zn, and corners with 5 Zn (Zn–O/F–Zn 124 to 131°) and 3 Te. Through its 3 O, Te shares corners with 6 Zn.", "The formation energy is relative to hcp Zn, trigonal Te, O₂ molecules and F₂ molecules.", "The relaxed crystal is itself among the listed phases, one built by analogy with a form of Zn₂SeO₃F₂.", "No moments survive from a start with parallel spins.", "The band gap is indirect, from a point near k = (0, 0.35, 0.21) to the zone-boundary point k = (0, 0.5, 0.5). The least direct gap lies at the zone-boundary point k = (0, 0.5, 0.5). Here k is in the reciprocal axes of the conventional cell."]}, "run_times": {"relaxation_and_ground_state": ["The learned potential PET-MAD, first guess at the structure, which DFT may not use (32 atoms): 9 s on 4 vCPUs (AMD EPYC).", "r²SCAN single point, 2 runs (32 atoms): 11 s (96 k-points) and 12 s (45 k-points, spin-polarised) on 16 vCPUs (AMD EPYC).", "r²SCAN single point (32 atoms, 16 k-points): 13 s on 4 vCPUs (AMD EPYC).", "r²SCAN relaxation (32 atoms, 45 k-points, 5 steps): 11 s on 16 vCPUs (AMD EPYC).", "r²SCAN single point with band energies, 3 runs (32 atoms, 45 k-points): from 8 s (bands at 11 k-points) to 16 s (bands at 54 k-points) on 16 vCPUs (AMD EPYC), summing to 35 s.", "r²SCAN+SOC single point with band energies (32 atoms, 16 k-points, bands at 14 k-points): 25 s on 16 vCPUs (AMD EPYC).", "Together these used 27 vCPU-minutes."]}}